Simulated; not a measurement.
{"formula": "Bi2Cu2HfO4S2", "space_group": "I4/mmm", "property": "relaxed structure and formation energy", "method": {"name": "r²SCAN", "program": "dft", "known_error": "On oxides and halides in our tests, it missed measured formation enthalpies by 0.07 eV per atom and volumes by 1% on average. Its competing phases and elements may have used one too. Put on one zero, their energies agreed within 0.13 meV per atom in nine of ten, but about one magnetic run in fifty ended in another state."}, "notes": ["A learned potential took the relaxation's first steps, and DFT finished it. No distortion of lower symmetry was looked for, except any that an order of spins or orbitals brings, so the crystal may be unstable against one.", "The values with spin–orbit coupling rest on a further run, with no atom moved. All the others leave it out. In our tests on four compounds of Pb, formation energies lay 0.12 eV per atom below measured enthalpies on average without the coupling, and 0.03 below with it.", "The hull is built from a list of measured and predicted phases of these elements, in the same method. Most of those were relaxed by a learned potential and then loosely by DFT, which in a few left the potential's cell as it was.", "In our tests the cohesive energies of 22 transition metals missed by 0.4 eV per atom on average, and a compound carries its elements' errors in proportion.", "Without spin–orbit coupling, which lowers free atoms of Tl, Pb, Bi and Po, the cohesive energy is too high.", "Our list of phases has no other structure of this formula, so none was compared.", "r²SCAN binds monovalent Cu in oxides too weakly against divalent Cu and the metal, by about 0.1 eV for each Cu atom in our test against measurement. So it makes Cu₂O unstable against CuO and Cu, though the real one is stable.", "Its two gaps alone don't show whether spin–orbit coupling has inverted the bands.", "r²SCAN puts Cu's and Ag's filled d levels too high, so such a compound's gap is typically 0.8 to 1.5 eV too narrow, and can close.", "With spin–orbit coupling a gap in r²SCAN is usually too narrow, unless the bands are inverted, so it needn't be nearer the real one than the gap without."], "structure": {"cell": {"a": 3.727, "c": 22.893}, "sites": [["Bi", "4e", 0, 0, 0.3881], ["Cu", "4d", 0, 0.5, 0.25], ["Hf", "2a", 0, 0, 0], ["O", "8g", 0, 0.5, 0.054], ["S", "4e", 0, 0, 0.1849]], "relaxed_in": "r²SCAN", "before_relaxation": {"source": "a calculated one from the Alexandria database", "space_group": "I4/mmm", "cell": {"a": 3.749, "c": 22.991}, "sites": [["Bi", "4e", 0, 0, 0.3875], ["Cu", "4d", 0, 0.5, 0.25], ["Hf", "2a", 0, 0, 0], ["O", "8g", 0, 0.5, 0.0538], ["S", "4e", 0, 0, 0.1846]]}}, "values": {"formation_energy_eV_per_atom": -1.542, "energy_above_hull_meV_per_atom": 50, "cohesive_energy_eV_per_atom": 4.81, "band_gap_eV": 0.76, "gap_is_direct": false, "least_direct_gap_eV": 1.06, "density_g_per_cm3": 8.89, "volume_Å3_per_atom": 14.46, "magnetic_order": "none", "formation_energy_with_spin_orbit_eV_per_atom": -1.459, "band_gap_with_spin_orbit_eV": 0.45, "least_direct_gap_with_spin_orbit_eV": 0.71, "dimensions_of_bonding": 3, "is_polar": false, "nearest_neighbours_Å": {"Hf–O": 2.24, "Bi–O": 2.29, "Cu–S": 2.39}, "neighbours": {"Bi": "4 O at 2.29 Å and 4 S at 3.12 Å", "Cu": "4 S at 2.39 Å and 4 Cu at 2.64 Å [CuS₄ tetrahedron, angles 103 to 113°]", "Hf": "8 O at 2.24 Å [HfO₈ cube]", "O": "2 Hf at 2.24 Å and 2 Bi at 2.29 Å", "S": "4 Cu at 2.39 Å and 4 Bi at 3.12 Å"}, "shortest_distances_of_other_pairs_Å": {"Bi–Cu": 3.67, "Bi–Hf": 3.68, "Bi–Bi": 3.73, "Hf–Hf": 3.73}, "lowest_mixture_of_other_formulas": [{"formula": "BiCuOS", "space_group": "P4/nmm", "share_of_atoms": 0.727, "formation_energy_eV_per_atom": -0.763, "structure_is_from": "OQMD"}, {"formula": "HfO2", "space_group": "P2_1/c", "share_of_atoms": 0.273, "formation_energy_eV_per_atom": -3.802, "structure_is_from": "the Materials Project"}], "energy_above_that_mixture_meV_per_atom": 50}, "notes_on_the_results": {"notes": ["Through its 4 O and 4 S, Bi shares faces with 4 Bi, edges with 4 Cu and 4 Hf, and corners with 4 Bi and 8 Cu. Through its 4 S, Cu shares edges with 4 Bi and 4 Cu, and corners with 8 Bi and 4 Cu (Cu–S–Cu 103°). Through its 8 O, Hf shares edges with 8 Bi and 4 Hf.", "The strongest bonds, judged by their lengths, form layers, but the longer bonds between those, of which the shortest is Bi–S at 3.12 Å, add up to enough for the network to count as three-dimensional.", "The formation energy is relative to rhombohedral Bi, fcc Cu, hcp Hf, O₂ molecules and orthorhombic S₈.", "No moments survive from a start with parallel spins.", "The band gap is indirect, from a point near k = (0.17, 0.15, 1) to Γ. The least direct gap lies at Γ. Here k is in the reciprocal axes of the conventional cell."]}, "run_times": {"relaxation_and_ground_state": ["The learned potential PET-MAD, first guess at the structure, which DFT may not use (11 atoms): 14 s on 4 vCPUs (AMD EPYC).", "r²SCAN single point, 3 runs (11 atoms): from 10 s (100 k-points) to 19 s (392 k-points) on 4 vCPUs (AMD EPYC), summing to 42 s.", "r²SCAN relaxation (11 atoms, 128 k-points, 7 steps): 26 s on 4 vCPUs (AMD EPYC).", "r²SCAN relaxation (11 atoms, 256 k-points, 2 steps): 8 s on 16 vCPUs (AMD EPYC).", "r²SCAN single point with band energies, 3 runs (11 atoms, 144 k-points): from 12 s (bands at 13 k-points) to 20 s (bands at 92 k-points) on 4 vCPUs (AMD EPYC), summing to 45 s.", "r²SCAN+SOC single point with band energies, 2 runs (11 atoms, 100 k-points): 12 s (bands at 10 k-points) and 13 s (with a search for the band edges over many further k-points) on 16 vCPUs (AMD EPYC).", "Together these used 17 vCPU-minutes."]}}